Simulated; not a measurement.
{"material": "Fd-3m LaRu₂(111) on P6₃/mmc Ti₂AlC(0001)", "family": "joints between two conductors", "design": {"substrate": "Ti2AlC", "film": "LaRu2", "fit": 1}, "method": "One abrupt interface between two stoichiometric slabs in vacuum, at 0 K, with the film strained to the substrate. Indices are on the axes of each space group's standard setting. Each crystal was relaxed beforehand in r²SCAN+rVV10 in VASP. The learned potential PET-MAD ranked its faces and endings, and with D3 chose the arrangement, and but for magnetic metals and some other magnets set the film's thinning and inner displacements and each slab's far face, which DFT holds as they are. r²SCAN+rVV10 in our DFT code (PAW, 480 eV, dipole correction) relaxed up to 6 Å on each side of the interface, and the same atoms of each slab alone, for up to three pairs of endings. The values are those of the pair with the highest work of separation less the cost of its two cuts, which is the potential's less what the bare slabs gain in DFT.", "check_against_measurements": {"summary": "The works were compared with published values for 30 pairs. The 6 pairs of solid elements, whose values rest on estimated surface energies, were 0.27 J/m² off (root mean square), but the 24 of a metal on a carbide, nitride or boride, mostly measured as liquid drops and then raised by 28% (the median by which the solid metals' calculated surface energies exceed their liquids' measured surface tensions), were 1.3 J/m² too high on average, and their differences hardly beat predicting none (1.15 against 1.26 J/m²). The work functions of 41 faces, nearly all of elements, were 0.31 eV off, and 0.11 eV too low on average. Works between other compounds, and the distance, are unchecked. About a fifth of the library was added after this comparison: most of its magnets, ordered alloys and semimetals, every crystal of over 24 atoms, and those with Pr, Nd or a noble gas.", "properties": {"work of separation": {"bar": "missed, with an error in a change of 1.18 J/m², against a bar of 0.45 and 1.44 for predicting no change", "least_change_taken_as_resolved": "1.45 J/m²"}, "contact potential": {"bar": "missed, with an error in a change of 0.41 eV, against a bar of 0.30 and 0.82 for predicting no change", "least_change_taken_as_resolved": "0.45 eV"}}}, "warnings": ["Nothing tests how far the two crystals would react in time, or whether this interface could be grown. Other faces, endings or oxygen contents can give very different values."], "substrate": {"formula": "Ti2AlC", "space_group": "P6_3/mmc", "lattice_lengths_A": [3.052, 3.052, 13.682], "face": "(0001)", "cells_in_the_ending": 1, "outer_planes_before_relaxing": "Ti, C at 1.1 Å, Ti at 2.3 Å", "on_the_relaxed_bare_face": "each element's outermost atom lies at a depth of 0.0 Å for Ti, 1.1 Å for C and 4.6 Å for Al", "bare_work_function_eV": 4.82}, "film": {"formula": "LaRu2", "space_group": "Fd-3m", "lattice_lengths_A": [7.657, 7.657, 7.657], "face": "(111)", "cells_in_the_ending": 1, "outer_planes_before_relaxing": "Ru, La at 0.6 Å, Ru₃ at 2.2 Å", "on_the_relaxed_bare_face": "each element's outermost atom lies at a depth of 0.0 Å for Ru and 0.0 Å for La", "note": "The lattice lengths are the unstrained crystal's, and the bare levels the strained film's.", "bare_work_function_eV": 2.78}, "fit": "1 cell of LaRu₂(111) on 3 of Ti₂AlC(0001), with [1-10] along [1-100], in 24.2 Å² and 42 atoms; the film is strained by −2.4% and −2.4% in the plane and +4.4% along its normal", "values": {"work_of_separation_J_per_m2": 3.02, "shortest_distance_across_A": 2.55, "contact_potential_eV": -2.04}, "standard_errors": {}, "definitions": {"work_of_separation_J_per_m2": "The energy to part the interface into two relaxed slabs, with the film still strained.", "shortest_distance_across_A": "The shortest distance between an atom of the substrate and one of the film.", "contact_potential_eV": "The film's work function less the substrate's, on the bare faces that join."}, "search": ["the learned potential PET-MAD, with D3's dispersion, relaxed 32 placings of 4 pairs of endings, and has a work of separation of 3.39 J/m² for this one", "Ti₂AlC ends, before relaxing and in one cell of its face, in Ti, C at 1.1 Å, Ti at 2.3 Å", "LaRu₂ ends, before relaxing and in one cell of its face, in Ru, La at 0.6 Å, Ru₃ at 2.2 Å"], "other_endings": ["in the same DFT with Ti₂AlC ending in Al, Ti at 2.3 Å, which ranks 0.23 J/m² behind: contact potential −1.49 eV and work of separation 2.81 J/m², with a bare work function of 4.27 eV for Ti₂AlC and Ru–Al nearest across (its joined cell's furthest atom, of Al, moved 0.84 Å)"], "bonding": "shortest distance across 2.55 Å (Ru–Ti, the film's atom first); contacts within 1.17 times their covalent radii and 0.7 Å of both atoms' shortest: Ru–Ti 12.4 per nm² at 2.55–2.61 Å", "structure": {"cell_A": [[0.0, 5.286, 0.0], [-4.578, -2.643, 0.0], [0.0, 0.0, 40.32]], "symbols": "Al Ti C Ti Al Ti C Ti Al Ti C Ti Al Ti C Ti Al Ti C Ti Al Ti C Ti La Ru Ru Ru La Ru La Ru Ru Ru La Ru La Ru Ru Ru La Ru", "substrate_atoms": 24, "positions_from_the_learned_potential_A": [[-3.05, 1.76, 6.91], [-1.52, 0.88, 9.15], [-3.05, -0.0, 10.31], [-3.05, 1.76, 11.45], [-1.53, 0.88, 13.7], [-3.05, 1.76, 15.97], [-3.05, -0.0, 17.09], [-1.5, 0.81, 18.25], [-4.57, -0.88, 6.91], [-3.05, 3.52, 9.15], [-4.58, 2.64, 10.31], [-4.58, -0.88, 11.45], [-3.05, -1.76, 13.7], [-4.58, -0.88, 15.97], [-4.57, 2.63, 17.08], [-3.0, -1.71, 18.27], [-1.52, 4.4, 6.91], [-4.58, 0.88, 9.15], [-1.52, 2.64, 10.31], [-1.52, 4.4, 11.45], [0.0, 3.52, 13.7], [-1.52, 4.4, 15.92], [-1.53, 2.64, 17.1], [-0.07, 3.55, 18.27], [-4.54, -0.71, 33.41], [-2.24, 0.59, 31.85], [-4.52, 1.93, 31.85], [-2.22, 3.27, 31.85], [-4.53, -0.72, 30.07], [-3.0, 1.93, 29.6], [-1.48, -0.72, 28.95], [-3.77, -2.03, 27.23], [-1.47, 1.92, 27.24], [-3.76, 0.63, 27.24], [-1.46, -0.73, 25.51], [-4.51, -0.71, 24.93], [-2.96, 1.89, 24.39], [-0.73, 3.27, 22.63], [-3.04, -0.83, 22.62], [-0.61, 0.56, 22.61], [-2.92, 1.75, 20.99], [-1.46, -0.81, 20.2]], "relaxed_positions_A": [[-3.05, 1.76, 6.91], [-1.52, 0.88, 9.15], [-3.05, -0.0, 10.31], [-3.05, 1.76, 11.45], [-1.53, 0.88, 13.7], [-3.04, 1.76, 15.98], [-3.04, -0.01, 17.11], [-1.51, 0.8, 18.29], [-4.57, -0.88, 6.91], [-3.05, 3.52, 9.15], [-4.58, 2.64, 10.31], [-4.58, -0.88, 11.45], [-3.05, -1.76, 13.7], [-4.57, -0.88, 15.99], [-4.57, 2.64, 17.11], [-2.98, -1.72, 18.3], [-1.52, 4.4, 6.91], [-4.58, 0.88, 9.15], [-1.52, 2.64, 10.31], [-1.52, 4.4, 11.45], [0.0, 3.52, 13.7], [-1.52, 4.4, 15.93], [-1.52, 2.65, 17.12], [-0.05, 3.56, 18.31], [-4.61, -0.69, 33.51], [-2.31, 0.62, 31.95], [-4.59, 1.95, 31.95], [-2.3, 3.3, 31.95], [-4.6, -0.69, 30.17], [-3.07, 1.96, 29.7], [-1.55, -0.69, 29.05], [-3.84, -2.0, 27.33], [-1.54, 1.95, 27.34], [-3.83, 0.65, 27.34], [-1.5, -0.71, 25.65], [-4.52, -0.7, 25.04], [-3.0, 1.91, 24.47], [-0.81, 3.38, 22.66], [-3.18, -0.81, 22.75], [-0.72, 0.57, 22.71], [-2.96, 1.77, 21.09], [-1.49, -0.83, 20.26]], "largest_force_eV_per_A": 0.079}, "run_times": ["structure search with the learned potential PET-MAD and D3 (42 atoms): 124 s on 16 vCPUs (AMD EPYC).", "r²SCAN+rVV10 relaxation of a slab in our DFT code, 4 runs (24 to 42 atoms): 32 to 240 s each on 16 vCPUs (Intel Xeon).", "r²SCAN+rVV10 single point of a slab in our DFT code, 4 runs (24 to 42 atoms): 56 to 202 s each on 16 vCPUs (Intel Xeon).", "r²SCAN+rVV10 relaxation of a slab in our DFT code (18 atoms): 411 s on 16 vCPUs (Intel Xeon).", "r²SCAN+rVV10 single point of a slab in our DFT code (18 atoms): 91 s on 16 vCPUs (Intel Xeon)."]}